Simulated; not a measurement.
{"formula": "KReCl6", "space_group": "F-43m", "property": "a calculation that gave no result", "of": {"calculation": "magnetocrystalline anisotropy", "settings": {"functional": "r2SCAN", "self-consistent": false}}, "method": {"name": "magnetocrystalline anisotropy, for the crystal as relaxed in r²SCAN+rVV10", "program": "dft"}, "notes": ["The remaining notes are on the crystal's structure and ground state.", "Without a U, r²SCAN+rVV10 can turn an insulating oxide or halide with moments into a metal.", "The magnetic orders were compared without spin–orbit coupling, which is strong on Re, and can change which is lowest.", "r²SCAN+rVV10 can give a metal moments that are too large, or that the real one lacks, and can choose the wrong order."], "caution": "The crystal's structure or ground state is in some doubt; see the notes after the results.", "structure": {"cell": {"a": 9.593}, "sites": [["K", "4a", 0, 0, 0], ["Re", "4c", 0.25, 0.25, 0.25], ["Cl", "24g", 0.0087, 0.25, 0.25]], "relaxed_in": "r²SCAN+rVV10", "starting_structure": "a calculated one, made by putting other elements into a structure from the Materials Project or the Crystallography Open Database and relaxing it with the learned potential PET-OMat"}, "ground_state": {"method": "r²SCAN+rVV10", "program": "dft", "energy_above_hull_meV_per_atom": 27, "magnetic_order": "ferromagnetic"}, "notes_on_the_results": {"notes": ["No orbital moments are given, since the spins' response to spin–orbit coupling could not be solved. By its cubic symmetry the crystal has no anisotropy of second order.", "The remaining notes are on the crystal's structure and ground state.", "Another structure of this formula, one from OQMD in space group C2/c, lies 27 meV per atom below the crystal.", "The Re ions lie on a symmetry axis and, by a rough count from the net moment, may have their d level partly filled. Uniform strains that split it led to no clearly lower state, but no run started from a Jahn–Teller distortion that alternates from ion to ion. So r²SCAN+rVV10 could have missed a gap that needs such a distortion, or an order of the orbitals or charges."]}, "run_times": {"this_calculation": ["r²SCAN single point with force-theorem magnetic anisotropy, stopped by an error (8 atoms, 6×6×6 k-mesh, spin-polarised): 29 s on 16 vCPUs (AMD EPYC)."]}}